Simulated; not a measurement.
{"formula": "Hf4Co", "space_group": "I4/m", "property": "Bader charges", "method": {"name": "r²SCAN, with Bader's analysis of the density", "program": "our DFT code", "known_error": "In our tests on over 100 crystals, our DFT code's and VASP's mean charges of an element differed by 0.01 e in the median, and by about 0.3 e at most, in perchlorates, where our DFT code's match a calculation with all the electrons."}, "notes": ["Sites are numbered by element in the order of the structure's list, and are given only where an element's atoms differ by 0.05 e or more.", "A range is over the atoms of one site, which the magnetic order or its distortion makes unlike.", "A Bader charge is not an oxidation state: in a salt it's usually smaller, and in an alloy it also counts how the atoms share the space.", "Our own script averages the atoms' charges, and gives any maximum of the density on a bond between two like atoms of a non-metal or metalloid to those atoms.", "Electrons between the atoms, as in an electride, count as an atom's unless the density has a maximum there.", "The values leave out spin–orbit coupling.", "The remaining notes are on the crystal's structure and ground state.", "r²SCAN puts the magnetic metals Cr, Fe and Co too low in energy beside many of their compounds, so one that has been made can seem unstable, most of all where that element is among its competing phases.", "r²SCAN can give a metal moments that are too large, or that the real one lacks, and can choose the wrong order."], "caution": "The crystal's structure or ground state is in some doubt; see the notes after the results.", "structure": {"cell": {"a": 7.852, "c": 3.208}, "sites": [["Hf", "8h", 0.2273, 0.4179, 0], ["Co", "2a", 0, 0, 0]], "relaxed_in": "r²SCAN", "starting_structure": "a calculated one from the Alexandria database"}, "values": {"mean_charges_e": {"Hf": 0.39, "Co": -1.55}, "charges_of_unlike_sites_e": {"Hf": {"from": 0.21, "to": 0.57}}, "mean_basin_volumes_Å3": {"Hf": 19.8, "Co": 19.4}}, "ground_state": {"method": "r²SCAN", "program": "our DFT code", "energy_above_hull_meV_per_atom": 71, "magnetic_order": "ferromagnetic"}, "notes_on_the_results": {"notes": ["The remaining notes are on the crystal's structure and ground state.", "A distortion to a lower symmetry strains the crystal by up to 2.5% and shifts atoms by up to 0.10 Å, which is averaged out in the structure that is given."]}, "run_times": {"this_property": ["Our DFT code, r²SCAN single point with Bader charges (10 atoms, 648 k-points, spin-polarised): 2.3 min on 16 vCPUs (AMD EPYC)."]}}